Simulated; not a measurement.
{"series": "Fluorite oxides with 4 La on cation sites and 4 Ta on cation sites, in a cell of 32 formula units, stress-free", "what_changes": "the host", "about": "These values are gathered from the members' own records, and the series may have further members that aren't given here. A pair of members is compared in the methods that have both. The methods disagree on it if two put it in opposite orders, each by more than any stated margin, and it's otherwise too close to tell if one is within that margin. Signs are counted likewise. A percentage is null where the mean size is within the margin. Agreement between methods doesn't show that they're right.", "quantities": [{"quantity": "the monoclinic (P2₁/c) phase's energy over the polar phase's, in meV per formula unit", "methods_and_checks": ["DFT, from structures that the learned potential PET-MAD proposed. Each semilocal functional has its own relaxations, and any other method is a single point on those of r²SCAN+rVV10. The nearest checks against measurements follow, for r²SCAN+rVV10. The tetragonal phase's energy over the monoclinic's at 0 K, against the heats of that change in hot HfO2 and ZrO2: 28% too high on 2 values (mark 30%); the change is 98% off. This missed our marks. Whether the dopants with which one lab found a high remanent polarisation (Y, La, Sr, Ba, Nd, Sm and Er) favour polar over monoclinic HfO2, at 6.25%, more than those with a low one (Al, Ga, In, Mg, Co and Ni): 42 of 42 pairs go the right way. This met our marks. The order within either group wasn't tested. Which way HfO2's phases move with more Y, Sr, Ba, Mg or Ce, against experiment: 5 of 6 go the right way. This met our marks. The wrong one is Mg's."], "members": [{"member": "Hf0.5Zr0.5O2", "note": "The polar phase isn't kept in r²SCAN. Its own record lists a doubt. The cell that is listed as the polar phase is strongly distorted, and lies 37% of the way to the tetragonal phase.", "r²SCAN+rVV10": 5.4, "PBEsol": -13.0, "LDA": -2.1, "HSE06": -2.6}, {"member": "HfO2", "note": "The polar phase isn't kept in r²SCAN. Its own record lists a doubt. The cell that is listed as the polar phase is strongly distorted, and lies 32% of the way to the tetragonal phase.", "r²SCAN+rVV10": 0.3, "PBEsol": -17.2, "LDA": -2.4, "HSE06": -8.3}, {"member": "ZrO2", "note": "Its own record lists a doubt. The cell that is listed as the polar phase is strongly distorted, and lies 39% of the way to the tetragonal phase.", "r²SCAN+rVV10": 14.0, "r²SCAN": 10.3, "PBEsol": -5.9, "LDA": 5.5, "HSE06": 3.2}], "agreement": {"margin": 2.0, "all methods": {"on_each_member's_sign": {"agree": 0, "disagree": 2, "too_close_to_tell": 1}, "on_each_pair's_order": {"agree": 2, "disagree": 0, "too_close_to_tell": 1}}, "PBEsol against r²SCAN+rVV10": {"on_each_member's_sign": {"agree": 0, "disagree": 2, "too_close_to_tell": 1}, "on_each_pair's_order": {"agree": 3, "disagree": 0}, "mean_difference": -18.6, "mean_absolute_difference_as_percent_of_the_mean_size": 283.2, "mean_absolute_difference_in_changes_between_members_as_percent_of_their_mean_size": 17.5}, "LDA against r²SCAN+rVV10": {"on_each_member's_sign": {"agree": 1, "disagree": 1, "too_close_to_tell": 1}, "on_each_pair's_order": {"agree": 2, "disagree": 0, "too_close_to_tell": 1}, "mean_difference": -6.23, "mean_absolute_difference_as_percent_of_the_mean_size": 94.9, "mean_absolute_difference_in_changes_between_members_as_percent_of_their_mean_size": 42.3}, "HSE06 against r²SCAN+rVV10": {"on_each_member's_sign": {"agree": 1, "disagree": 1, "too_close_to_tell": 1}, "on_each_pair's_order": {"agree": 3, "disagree": 0}, "mean_difference": -9.13, "mean_absolute_difference_as_percent_of_the_mean_size": 139.1, "mean_absolute_difference_in_changes_between_members_as_percent_of_their_mean_size": 20.4}}}, {"quantity": "the tetragonal (P4₂/nmc) phase's energy over the polar phase's, in meV per formula unit", "methods_and_checks": ["DFT, from structures that the learned potential PET-MAD proposed. Each semilocal functional has its own relaxations, and any other method is a single point on those of r²SCAN+rVV10. The nearest checks against measurements follow, for r²SCAN+rVV10. The tetragonal phase's energy over the monoclinic's at 0 K, against the heats of that change in hot HfO2 and ZrO2: 28% too high on 2 values (mark 30%); the change is 98% off. This missed our marks. Whether the dopants with which one lab found a high remanent polarisation (Y, La, Sr, Ba, Nd, Sm and Er) favour polar over monoclinic HfO2, at 6.25%, more than those with a low one (Al, Ga, In, Mg, Co and Ni): 42 of 42 pairs go the right way. This met our marks. The order within either group wasn't tested. Which way HfO2's phases move with more Y, Sr, Ba, Mg or Ce, against experiment: 5 of 6 go the right way. This met our marks. The wrong one is Mg's."], "members": [{"member": "Hf0.5Zr0.5O2", "note": "The polar phase isn't kept in r²SCAN. Its own record lists a doubt. The cell that is listed as the polar phase is strongly distorted, and lies 37% of the way to the tetragonal phase. The cell that is listed as tetragonal is so only on average. It has distorted with the cell's own period, and only 50% of the Hf and Zr that could have eight bonds keep them. An undistorted tetragonal phase would lie higher.", "r²SCAN+rVV10": -31.1, "PBEsol": -30.1, "LDA": -37.3, "HSE06": -20.5}, {"member": "HfO2", "note": "The polar phase isn't kept in r²SCAN. Its own record lists a doubt. The cell that is listed as the polar phase is strongly distorted, and lies 32% of the way to the tetragonal phase. The cell that is listed as tetragonal is so only on average. It has distorted with the cell's own period, and only 38% of the Hf and Zr that could have eight bonds keep them. An undistorted tetragonal phase would lie higher.", "r²SCAN+rVV10": 2.1, "PBEsol": 0.7, "LDA": -1.2, "HSE06": 6.6}, {"member": "ZrO2", "note": "Its own record lists a doubt. The cell that is listed as the polar phase is strongly distorted, and lies 39% of the way to the tetragonal phase.", "r²SCAN+rVV10": -36.7, "r²SCAN": -27.2, "PBEsol": -34.8, "LDA": -45.8, "HSE06": -24.8}], "agreement": {"margin": 2.0, "all methods": {"on_each_member's_sign": {"agree": 2, "disagree": 0, "too_close_to_tell": 1}, "on_each_pair's_order": {"agree": 3, "disagree": 0}}, "PBEsol against r²SCAN+rVV10": {"on_each_member's_sign": {"agree": 2, "disagree": 0, "too_close_to_tell": 1}, "on_each_pair's_order": {"agree": 3, "disagree": 0}, "mean_difference": 0.5, "mean_absolute_difference_as_percent_of_the_mean_size": 6.2, "mean_absolute_difference_in_changes_between_members_as_percent_of_their_mean_size": 8.5}, "LDA against r²SCAN+rVV10": {"on_each_member's_sign": {"agree": 2, "disagree": 0, "too_close_to_tell": 1}, "on_each_pair's_order": {"agree": 3, "disagree": 0}, "mean_difference": -6.2, "mean_absolute_difference_as_percent_of_the_mean_size": 26.6, "mean_absolute_difference_in_changes_between_members_as_percent_of_their_mean_size": 14.9}, "HSE06 against r²SCAN+rVV10": {"on_each_member's_sign": {"agree": 3, "disagree": 0}, "on_each_pair's_order": {"agree": 3, "disagree": 0}, "mean_difference": 9.0, "mean_absolute_difference_as_percent_of_the_mean_size": 38.6, "mean_absolute_difference_in_changes_between_members_as_percent_of_their_mean_size": 19.1}}}, {"quantity": "the polar phase's gap, in eV", "methods_and_checks": ["DFT, from structures that the learned potential PET-MAD proposed. Each semilocal functional has its own relaxations, and any other method is a single point on those of r²SCAN+rVV10. The gap counts a defect's level. The nearest checks against measurements follow. The HSE06 gap, against a film of Hf0.5Zr0.5O2: 6% too high on 1 value (mark 10%). This met our marks."], "members": [{"member": "Hf0.5Zr0.5O2", "note": "The polar phase isn't kept in r²SCAN. Its own record lists a doubt. The cell that is listed as the polar phase is strongly distorted, and lies 37% of the way to the tetragonal phase.", "r²SCAN+rVV10": 4.16, "PBEsol": 3.67, "LDA": 3.44, "HSE06": 5.29}, {"member": "HfO2", "note": "The polar phase isn't kept in r²SCAN. Its own record lists a doubt. The cell that is listed as the polar phase is strongly distorted, and lies 32% of the way to the tetragonal phase.", "r²SCAN+rVV10": 4.15, "PBEsol": 3.69, "LDA": 3.48, "HSE06": 5.3}, {"member": "ZrO2", "note": "Its own record lists a doubt. The cell that is listed as the polar phase is strongly distorted, and lies 39% of the way to the tetragonal phase.", "r²SCAN+rVV10": 4.11, "r²SCAN": 4.19, "PBEsol": 3.63, "LDA": 3.43, "HSE06": 5.23}], "agreement": {"margin": 0.03, "all methods": {"on_each_member's_sign": {"agree": 3, "disagree": 0}, "on_each_pair's_order": {"agree": 1, "disagree": 0, "too_close_to_tell": 2}}, "PBEsol against r²SCAN+rVV10": {"on_each_member's_sign": {"agree": 3, "disagree": 0}, "on_each_pair's_order": {"agree": 2, "disagree": 0, "too_close_to_tell": 1}, "mean_difference": -0.477, "mean_absolute_difference_as_percent_of_the_mean_size": 11.5, "mean_absolute_difference_in_changes_between_members_as_percent_of_their_mean_size": 60.0}, "LDA against r²SCAN+rVV10": {"on_each_member's_sign": {"agree": 3, "disagree": 0}, "on_each_pair's_order": {"agree": 1, "disagree": 0, "too_close_to_tell": 2}, "mean_difference": -0.69, "mean_absolute_difference_as_percent_of_the_mean_size": 16.7, "mean_absolute_difference_in_changes_between_members_as_percent_of_their_mean_size": 100.0}, "HSE06 against r²SCAN+rVV10": {"on_each_member's_sign": {"agree": 3, "disagree": 0}, "on_each_pair's_order": {"agree": 2, "disagree": 0, "too_close_to_tell": 1}, "mean_difference": 1.13, "mean_absolute_difference_as_percent_of_the_mean_size": 27.4, "mean_absolute_difference_in_changes_between_members_as_percent_of_their_mean_size": 60.0}}}, {"quantity": "the barrier to uniform reversal by the tetragonal structure, in meV per formula unit", "methods_and_checks": ["DFT, from structures that the learned potential PET-MAD proposed. Each semilocal functional has its own relaxations, and any other method is a single point on those of r²SCAN+rVV10. A barrier is its top over the starting state, so it leaves out the larger climb from any lower structure on the way. Barriers have no measured values. The nearest checks against measurements follow, for r²SCAN+rVV10. The steepest slope of a uniform reversal's energy against its polarisation, on the route where it's least, against the coercive fields along c of (111) HfO2 films with Ce, Y or Zr: 7.7 times as large on 5 values (mark 50%). This missed our marks. Films switch by nuclei and moving walls."], "members": [{"member": "Hf0.5Zr0.5O2", "note": "The polar phase isn't kept in r²SCAN. Its own record lists a doubt. The cell that is listed as the polar phase is strongly distorted, and lies 37% of the way to the tetragonal phase.", "r²SCAN+rVV10": 24.4, "PBEsol": 22.1, "LDA": 19.2, "HSE06": 33.0}, {"member": "HfO2", "note": "The polar phase isn't kept in r²SCAN. Its own record lists a doubt. The cell that is listed as the polar phase is strongly distorted, and lies 32% of the way to the tetragonal phase.", "r²SCAN+rVV10": 34.0, "PBEsol": 32.6, "LDA": 36.6, "HSE06": 33.3}, {"member": "ZrO2", "note": "Its own record lists a doubt. The cell that is listed as the polar phase is strongly distorted, and lies 39% of the way to the tetragonal phase.", "r²SCAN+rVV10": 20.1, "r²SCAN": 23.1, "PBEsol": 13.1, "LDA": 13.2, "HSE06": 25.9}], "agreement": {"margin": 2.0, "all methods": {"on_each_member's_sign": {"agree": 3, "disagree": 0}, "on_each_pair's_order": {"agree": 2, "disagree": 0, "too_close_to_tell": 1}}, "PBEsol against r²SCAN+rVV10": {"on_each_member's_sign": {"agree": 3, "disagree": 0}, "on_each_pair's_order": {"agree": 3, "disagree": 0}, "mean_difference": -3.57, "mean_absolute_difference_as_percent_of_the_mean_size": 13.6, "mean_absolute_difference_in_changes_between_members_as_percent_of_their_mean_size": 40.3}, "LDA against r²SCAN+rVV10": {"on_each_member's_sign": {"agree": 3, "disagree": 0}, "on_each_pair's_order": {"agree": 3, "disagree": 0}, "mean_difference": -3.17, "mean_absolute_difference_as_percent_of_the_mean_size": 18.7, "mean_absolute_difference_in_changes_between_members_as_percent_of_their_mean_size": 68.3}, "HSE06 against r²SCAN+rVV10": {"on_each_member's_sign": {"agree": 3, "disagree": 0}, "on_each_pair's_order": {"agree": 2, "disagree": 0, "too_close_to_tell": 1}, "mean_difference": 4.57, "mean_absolute_difference_as_percent_of_the_mean_size": 19.2, "mean_absolute_difference_in_changes_between_members_as_percent_of_their_mean_size": 66.9}}}, {"quantity": "the barrier to uniform reversal across the cation planes, in meV per formula unit", "methods_and_checks": ["DFT, from structures that the learned potential PET-MAD proposed. Each semilocal functional has its own relaxations, and any other method is a single point on those of r²SCAN+rVV10. A barrier is its top over the starting state, so it leaves out the larger climb from any lower structure on the way. Barriers have no measured values. The nearest checks against measurements follow, for r²SCAN+rVV10. The steepest slope of a uniform reversal's energy against its polarisation, on the route where it's least, against the coercive fields along c of (111) HfO2 films with Ce, Y or Zr: 7.7 times as large on 5 values (mark 50%). This missed our marks. Films switch by nuclei and moving walls."], "members": [{"member": "Hf0.5Zr0.5O2", "note": "The polar phase isn't kept in r²SCAN. Its own record lists a doubt. The cell that is listed as the polar phase is strongly distorted, and lies 37% of the way to the tetragonal phase.", "r²SCAN+rVV10": 125.9, "PBEsol": 128.0, "LDA": 122.3, "HSE06": 162.7}, {"member": "HfO2", "note": "The polar phase isn't kept in r²SCAN. Its own record lists a doubt. The cell that is listed as the polar phase is strongly distorted, and lies 32% of the way to the tetragonal phase.", "r²SCAN+rVV10": 136.5, "PBEsol": 138.3, "LDA": 126.0, "HSE06": 171.0}, {"member": "ZrO2", "note": "No value, as the reversed state relaxed to a structure nearer to the tetragonal phase."}], "agreement": {"margin": 2.0, "all methods": {"on_each_member's_sign": {"agree": 2, "disagree": 0}, "on_each_pair's_order": {"agree": 1, "disagree": 0}}, "PBEsol against r²SCAN+rVV10": {"on_each_member's_sign": {"agree": 2, "disagree": 0}, "on_each_pair's_order": {"agree": 1, "disagree": 0}, "mean_difference": 1.95, "mean_absolute_difference_as_percent_of_the_mean_size": 1.5, "mean_absolute_difference_in_changes_between_members_as_percent_of_their_mean_size": 2.8}, "LDA against r²SCAN+rVV10": {"on_each_member's_sign": {"agree": 2, "disagree": 0}, "on_each_pair's_order": {"agree": 1, "disagree": 0}, "mean_difference": -7.05, "mean_absolute_difference_as_percent_of_the_mean_size": 5.4, "mean_absolute_difference_in_changes_between_members_as_percent_of_their_mean_size": 65.1}, "HSE06 against r²SCAN+rVV10": {"on_each_member's_sign": {"agree": 2, "disagree": 0}, "on_each_pair's_order": {"agree": 1, "disagree": 0}, "mean_difference": 35.6, "mean_absolute_difference_as_percent_of_the_mean_size": 27.2, "mean_absolute_difference_in_changes_between_members_as_percent_of_their_mean_size": 21.7}}}, {"quantity": "the barrier on the lowest free path found, in meV per formula unit", "methods_and_checks": ["DFT, from structures that the learned potential PET-MAD proposed. Each semilocal functional has its own relaxations, and any other method is a single point on those of r²SCAN+rVV10. A barrier is its top over the starting state, so it leaves out the larger climb from any lower structure on the way. On a free path the rows of atoms needn't reverse in step, so its barrier depends on the cell's size. The main method is r²SCAN+rVV10. The other methods have only the saddle that is highest in the main one. Barriers have no measured values. The nearest checks against measurements follow, for r²SCAN+rVV10. The steepest slope of a uniform reversal's energy against its polarisation, on the route where it's least, against the coercive fields along c of (111) HfO2 films with Ce, Y or Zr: 7.7 times as large on 5 values (mark 50%). This missed our marks. Films switch by nuclei and moving walls."], "members": [{"member": "Hf0.5Zr0.5O2", "note": "The polar phase isn't kept in r²SCAN. Its own record lists a doubt. The cell that is listed as the polar phase is strongly distorted, and lies 37% of the way to the tetragonal phase. In LDA no saddle was found near the free path's top, so it has no value there. The structure found as the free path's top lies no higher than an end of its path in PBEsol (-1.1 meV per formula unit), so it's no top there, and isn't given as a barrier.", "r²SCAN+rVV10": 0.4, "HSE06": 4.4}, {"member": "HfO2", "note": "The polar phase isn't kept in r²SCAN. Its own record lists a doubt. The cell that is listed as the polar phase is strongly distorted, and lies 32% of the way to the tetragonal phase. The structure found as the free path's top lies no higher than an end of its path in HSE06 (-4.9 meV per formula unit), so it's no top there, and isn't given as a barrier. The free path's top lies at -0.17 eV a cell in PET-MAD and 0.13 in r²SCAN+rVV10, where an atom has moved 0.23 Å from the path. So the search is a poor guide here, and it wasn't tested that this saddle still joins the two states.", "r²SCAN+rVV10": 4.2, "PBEsol": 4.2, "LDA": 11.7}, {"member": "ZrO2", "note": "Not every route had a reversed state to search towards. Its own record lists a doubt. The cell that is listed as the polar phase is strongly distorted, and lies 39% of the way to the tetragonal phase. In LDA no saddle was found near the free path's top, so it has no value there. The structure found as the free path's top lies no higher than an end of its path in r²SCAN (1.3 meV per formula unit) and HSE06 (-0.9 meV per formula unit), so it's no top there, and isn't given as a barrier.", "r²SCAN+rVV10": 1.2, "PBEsol": 1.5}], "agreement": {"margin": 2.0, "all methods": {"on_each_member's_sign": {"agree": 1, "disagree": 0, "too_close_to_tell": 2}, "on_each_pair's_order": {"agree": 1, "disagree": 0}}, "PBEsol against r²SCAN+rVV10": {"on_each_member's_sign": {"agree": 1, "disagree": 0, "too_close_to_tell": 1}, "on_each_pair's_order": {"agree": 1, "disagree": 0}, "mean_difference": 0.15, "mean_absolute_difference_as_percent_of_the_mean_size": 5.6, "mean_absolute_difference_in_changes_between_members_as_percent_of_their_mean_size": 10.0}}}, {"quantity": "the polarisation that reverses by the tetragonal structure, in μC/cm²", "methods_and_checks": ["DFT, from structures that the learned potential PET-MAD proposed. Each semilocal functional has its own relaxations, and any other method is a single point on those of r²SCAN+rVV10. The nearest checks against measurements follow, for r²SCAN+rVV10. The polarisation by the tetragonal route, against spontaneous ones inferred from Y-doped HfO2 films: 12% off on 3 values (mark 20%). This met our marks. That polarisation, against √3 times the remanent one of (111) HfO2 films with Ce, Y or Zr: 2.1 times as large on 5 values (mark 20%); the changes are 46% off; 2 of 2 go the right way. This missed our marks. A remanent value counts only the part of a film that is polar and switches."], "members": [{"member": "Hf0.5Zr0.5O2", "note": "The polar phase isn't kept in r²SCAN. Its own record lists a doubt. The cell that is listed as the polar phase is strongly distorted, and lies 37% of the way to the tetragonal phase.", "r²SCAN+rVV10": 39.2, "PBEsol": 40.0, "LDA": 46.7}, {"member": "HfO2", "note": "The polar phase isn't kept in r²SCAN. Its own record lists a doubt. The cell that is listed as the polar phase is strongly distorted, and lies 32% of the way to the tetragonal phase.", "r²SCAN+rVV10": 41.0, "PBEsol": 41.0, "LDA": 53.3}, {"member": "ZrO2", "note": "Its own record lists a doubt. The cell that is listed as the polar phase is strongly distorted, and lies 39% of the way to the tetragonal phase.", "r²SCAN+rVV10": 38.3, "r²SCAN": 33.4, "PBEsol": 38.3, "LDA": 45.6}], "agreement": {"margin": 0.3, "all methods": {"on_each_member's_sign": {"agree": 3, "disagree": 0}, "on_each_pair's_order": {"agree": 3, "disagree": 0}}, "PBEsol against r²SCAN+rVV10": {"on_each_member's_sign": {"agree": 3, "disagree": 0}, "on_each_pair's_order": {"agree": 3, "disagree": 0}, "mean_difference": 0.267, "mean_absolute_difference_as_percent_of_the_mean_size": 0.7, "mean_absolute_difference_in_changes_between_members_as_percent_of_their_mean_size": 29.6}, "LDA against r²SCAN+rVV10": {"on_each_member's_sign": {"agree": 3, "disagree": 0}, "on_each_pair's_order": {"agree": 3, "disagree": 0}, "mean_difference": 9.03, "mean_absolute_difference_as_percent_of_the_mean_size": 22.9, "mean_absolute_difference_in_changes_between_members_as_percent_of_their_mean_size": 185.2}}}, {"quantity": "the polarisation that reverses across the cation planes, in μC/cm²", "methods_and_checks": ["DFT, from structures that the learned potential PET-MAD proposed. Each semilocal functional has its own relaxations, and any other method is a single point on those of r²SCAN+rVV10. The nearest checks against measurements follow, for r²SCAN+rVV10. The polarisation by the tetragonal route, against spontaneous ones inferred from Y-doped HfO2 films: 12% off on 3 values (mark 20%). This met our marks. That polarisation, against √3 times the remanent one of (111) HfO2 films with Ce, Y or Zr: 2.1 times as large on 5 values (mark 20%); the changes are 46% off; 2 of 2 go the right way. This missed our marks. A remanent value counts only the part of a film that is polar and switches."], "members": [{"member": "Hf0.5Zr0.5O2", "note": "The polar phase isn't kept in r²SCAN. Its own record lists a doubt. The cell that is listed as the polar phase is strongly distorted, and lies 37% of the way to the tetragonal phase.", "r²SCAN+rVV10": 77.0, "PBEsol": 77.1, "LDA": 71.7}, {"member": "HfO2", "note": "The polar phase isn't kept in r²SCAN. Its own record lists a doubt. The cell that is listed as the polar phase is strongly distorted, and lies 32% of the way to the tetragonal phase.", "r²SCAN+rVV10": 77.2, "PBEsol": 77.5, "LDA": 68.6}, {"member": "ZrO2", "note": "No value, as the reversed state relaxed to a structure nearer to the tetragonal phase."}], "agreement": {"margin": 0.3, "all methods": {"on_each_member's_sign": {"agree": 2, "disagree": 0}, "on_each_pair's_order": {"agree": 0, "disagree": 1}}, "PBEsol against r²SCAN+rVV10": {"on_each_member's_sign": {"agree": 2, "disagree": 0}, "on_each_pair's_order": {"agree": 0, "disagree": 0, "too_close_to_tell": 1}, "mean_difference": 0.2, "mean_absolute_difference_as_percent_of_the_mean_size": 0.3, "mean_absolute_difference_in_changes_between_members_as_percent_of_their_mean_size": null}, "LDA against r²SCAN+rVV10": {"on_each_member's_sign": {"agree": 2, "disagree": 0}, "on_each_pair's_order": {"agree": 0, "disagree": 0, "too_close_to_tell": 1}, "mean_difference": -6.95, "mean_absolute_difference_as_percent_of_the_mean_size": 9.0, "mean_absolute_difference_in_changes_between_members_as_percent_of_their_mean_size": null}}}]}